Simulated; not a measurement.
{"formula": "SmRu2", "space_group": "P6_3/mmc", "property": "surface energy and work function", "of": {"face": "(0 0 0 1)", "termination": "half a plane of Ru, with Sm at 0.61 Å beneath it as cut"}, "method": {"name": "r²SCAN on a slab", "program": "our DFT code", "known_error": "In our r²SCAN tests on four faces of Fe and Ni, work functions were 0.25 to 1.0 eV too low, and Fe's mean surface energy matched measurement; other magnets' are untested."}, "notes": ["Those differ slightly, which adds to the error of any difference between the runs, and can by itself fail a check.", "The slab was started in the crystal's magnetic order, and no other was tried at the face.", "The surface stress is rough: in our test on one face of a metal, it went from 0.8 to 1.9 N/m with the mesh and the thickness.", "The moments are sizes, for each element's outermost atoms, however deep those lie. Each is within a sphere whose radius is about 0.4 of its atom's shortest bond, so a change in that bond at the face changes the value by that alone.", "The cut leaves half of one plane on each side, and a face that ends in a whole plane can have very different values.", "The cut breaks 37.5 Sm–Ru (3.10 to 3.24 Å), 12.5 Ru–Ru (2.74 Å) and 12.5 Sm–Sm (3.27 Å) bonds per nm², for the two new faces together.", "The slab is bare and stoichiometric. A learned potential (PET-OMat) chose its cut and starting positions, from which r²SCAN relaxed it. A reconstruction may have been missed, and no other thickness was tried.", "The remaining notes are on the crystal's structure and ground state.", "Sm is calculated as trivalent, with its 4f electrons held in the core, so their moment and levels are left out. Its PAW file is pslibrary's, regenerated with an added f projector that was set by agreement with VASP."], "caution": "The crystal's structure or ground state is in some doubt; see the notes after the results.", "values": {"surface_energy_J_per_m2": 1.71, "work_function_eV": 2.54, "tensile_surface_stress_averaged_over_directions_N_per_m": 1.2, "outer_atoms_move_out_from_slab_middle_A": {"Ru": -0.49}, "moment_within_spheres_of_topmost_atoms_μB": {"Ru": 0.02}, "their_moment_within_spheres_in_the_crystal_μB": {"Ru": 0.0}}, "structure": {"cell": {"a": 5.261, "c": 9.059}, "sites": [["Sm", "4f", "1/3", "2/3", 0.0668], ["Ru", "2a", 0, 0, 0], ["Ru", "6h", 0.8306, 0.6612, 0.25]], "relaxed_in": "r²SCAN", "starting_structure": "a calculated one from the Materials Project", "slab": {"atoms": 48, "thickness_A": 18.1, "surface_cell": {"a": 5.26, "b": 9.11, "gamma": 90.0}}}, "ground_state": {"method": "r²SCAN", "program": "our DFT code", "energy_above_hull_meV_per_atom": 0, "magnetic_order_without_4f_moments": "antiferromagnetic", "kind_of_order_is_decided_in_this_method": false}, "notes_on_the_results": {"notes": ["Another cut of this face gives 1.75 J/m², as the mean of its two sides.", "The remaining notes are on the crystal's structure and ground state.", "Learned potentials relaxed some other structures of this formula and put them higher, and DFT didn't calculate them, so one may still be lower.", "The magnetic order is undecided, since the lowest states are too close to rank with confidence. DFT often gives a metal weak moments, outside its 4f shells, that the real one lacks, so this one's may not be real. In the real crystal, ordered 4f spins can induce such weak moments, and set their order.", "The ground state leaves out spin–orbit coupling, which is strong on Ru, and can change or remove the moments, and with them the order and any gap."]}, "run_times": {"this_property": ["The learned potential PET-OMat, first guess at the structure, which DFT may not use (12 atoms): 9 s on 4 vCPUs (AMD EPYC).", "The learned potential PET-OMat, screening and relaxations of candidate slabs, 3 runs (at most 96 atoms): from 51 s (1 face) to 4.2 min (12 faces) on 16 vCPUs, summing to 6.5 min.", "Our DFT code, r²SCAN relaxation in a fixed cell (36 atoms, 28 k-points, spin-polarised, cell with vacuum, 6 steps): 9 s on one H100 GPU.", "Our DFT code, r²SCAN single point (36 atoms, 66 k-points, spin-polarised, cell with vacuum): 48 s on one H100 GPU.", "Our DFT code, r²SCAN single point (12 atoms, 990 k-points, spin-polarised): 1.7 min on 16 vCPUs (AMD EPYC).", "Our DFT code, r²SCAN single point (12 atoms, 968 k-points, spin-polarised): 4.4 min on 4 vCPUs (Intel Xeon Platinum 8488C).", "Our DFT code, r²SCAN single point (24 atoms, 528 k-points, spin-polarised): 13 s on one H100 GPU.", "Our DFT code, r²SCAN single point (24 atoms, 576 k-points, spin-polarised): 10 min on 32 vCPUs (Intel Xeon).", "Our DFT code, r²SCAN relaxation in a fixed cell, 5 runs (spin-polarised, cell with vacuum): from 5.0 min (24 atoms, 49 k-points, 4 steps) to 27 min (72 atoms, 16 k-points, 8 steps) on 16 vCPUs, summing to 68 min.", "Our DFT code, r²SCAN single point, 4 runs (spin-polarised): from 85 s (24 atoms, 121 k-points, cell with vacuum) to 8.4 min (36 atoms, 66 k-points, cell with vacuum) on 16 vCPUs (AMD EPYC), summing to 21 min.", "Our DFT code, r²SCAN single point (72 atoms, 36 k-points, spin-polarised, cell with vacuum): 16 min on 32 vCPUs (AMD EPYC).", "Together these used 40 vCPU-hours and 70 s of an H100.", "These runs were for 5 cuts of its faces together."]}}